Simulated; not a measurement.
{"formula": "CeRh3B", "space_group": "Pm-3m", "property": "electric field gradients and quadrupole couplings", "method": {"name": "r²SCAN", "program": "dft", "known_error": "In our tests on 74 crystals, none a known magnet or with a U, 83 quadrupole couplings lay typically 10% from the measured ones, but small ones can be far off, and in four salts with nearly degenerate d orbitals Fe's Mössbauer splittings were mostly 1.6 to 3 times too large."}, "notes": ["The gradients are for atoms at rest. Vzz is the tensor's principal value of largest size.", "Spin–orbit coupling is left out, which can move the gradients at and beside Ce. In our tests it moved some heavy elements' by next to nothing, and Bi's in Bi₂Se₃ by over half.", "The gradients are those of the magnetic state, whose order, uneven filling of the orbitals or slight distortion can give a site a gradient or an asymmetry that the structure's symmetry forbids. Where it makes a site's atoms differ, the largest is given.", "The remaining notes are on the crystal's structure and ground state.", "r²SCAN leaves the 4f electron of trivalent Ce at the Fermi level, which can make an insulator a metal. A partly filled 4f shell has several states in r²SCAN, and a calculation can end in one that is up to 0.1 eV per atom above the lowest."], "caution": "The crystal's structure or ground state is in some doubt; see the notes after the results.", "structure": {"cell": {"a": 4.208}, "sites": [["Ce", "1a", 0, 0, 0], ["Rh", "3c", 0, 0.5, 0.5], ["B", "1b", 0.5, 0.5, 0.5]], "relaxed_in": "r²SCAN", "starting_structure": "a measured one from the Crystallography Open Database"}, "values": {"sites": {"Ce": {"Vzz_1e21_V_per_m2": 0.0}, "Rh": {"Vzz_1e21_V_per_m2": -7.71, "asymmetry": 0.0, "Vzz_axis": "along ⟨100⟩ (towards a neighbouring B)"}, "B": {"Vzz_1e21_V_per_m2": 0.0}}}, "ground_state": {"method": "r²SCAN", "program": "dft", "energy_above_hull_meV_per_atom": 0, "magnetic_order": "ferromagnetic", "kind_of_order_is_decided_in_this_method": false}, "notes_on_the_results": {"notes": ["Among the atoms of Rh, Vzz lies along 3 different directions.", "By Löwdin's projections, Rh's d orbitals hold 8.28 electrons, and dxy + dx²−y² − (dxz + dyz)/2 − dz² is +0.27, with z along the axis of Vzz. These counts move charge from anions to cations, so they compare only between sites with like neighbours, and to about 0.03 electron. A positive imbalance makes Vzz more positive, but uneven p orbitals, which aren't counted, often outweigh it.", "The remaining notes are on the crystal's structure and ground state.", "The magnetic order is undecided, since the lowest states are too close to rank with confidence. DFT often gives a metal weak moments that the real one lacks, so this one's may not be real."]}, "run_times": {"this_property": ["r²SCAN single point with electric field gradients, 2 runs (5 atoms, spin-polarised): 52 s (2,916 k-points) and 92 s (5,324 k-points) on 4 vCPUs (AMD EPYC).", "r²SCAN single point (5 atoms, 1,372 k-points, spin-polarised): 41 s on 4 vCPUs (AMD EPYC).", "Together these used 12 vCPU-minutes."]}}